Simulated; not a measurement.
{"formula": "Mn2RhS4", "space_group": "C2/m", "property": "electric field gradients and quadrupole couplings", "method": {"name": "r²SCAN", "program": "dft", "known_error": "In our tests on 74 crystals, none a known magnet or with a U, 83 quadrupole couplings lay typically 10% from the measured ones, but small ones can be far off, and in four salts with nearly degenerate d orbitals Fe's Mössbauer splittings were mostly 1.6 to 3 times too large."}, "notes": ["The gradients are for atoms at rest. Vzz is the tensor's principal value of largest size. A coupling is the size of eQVzz/h, for the isotope's tabulated quadrupole moment Q (Stone, IAEA, INDC(NDS)-0833, 2021). A site's number counts its element's sites in the structure's order.", "The gradients are those of the magnetic state, whose order, uneven filling of the orbitals or slight distortion can give a site a gradient or an asymmetry that the structure's symmetry forbids. Where it makes a site's atoms differ, the largest is given. An NQR line leaves out the hyperfine field of that order, which would split it.", "The remaining notes are on the crystal's structure and ground state.", "Without a U, r²SCAN can turn an insulating sulfide or selenide with moments into a metal, as r²SCAN did GaV₄S₈ in our tests, though most such metals had no gap in HSE06 either.", "r²SCAN can give a metal moments that are too large, or that the real one lacks, and can choose the wrong order."], "caution": "Some of these results are doubtful; see the notes after them.", "structure": {"cell": {"a": 11.984, "b": 3.579, "c": 6.051, "beta": 115.14}, "sites": [["Mn", "4i", 0.2707, 0, 0.3037], ["Rh", "2a", 0, 0, 0], ["S", "4i", 0.1117, 0, 0.4352], ["S", "4i", 0.3668, 0, 0.016]], "relaxed_in": "r²SCAN", "starting_structure": "a calculated one from the Alexandria database"}, "values": {"sites": {"Mn": {"Vzz_1e21_V_per_m2": -1.31, "asymmetry": 0.08, "Vzz_axis": "towards a neighbouring S", "isotope": "55Mn", "quadrupole_coupling_size_MHz": 10.5, "highest_NQR_line_MHz": 3.14}, "Rh": {"Vzz_1e21_V_per_m2": -3.73, "asymmetry": 0.15}, "S1": {"Vzz_1e21_V_per_m2": 6.22, "asymmetry": 0.28, "isotope": "33S", "quadrupole_coupling_size_MHz": 10.4, "highest_NQR_line_MHz": 5.28}, "S2": {"Vzz_1e21_V_per_m2": -5.75, "asymmetry": 0.41, "isotope": "33S", "quadrupole_coupling_size_MHz": 9.65, "highest_NQR_line_MHz": 4.96}}}, "ground_state": {"method": "r²SCAN", "program": "dft", "energy_above_hull_meV_per_atom": 75, "magnetic_order": "antiferromagnetic"}, "notes_on_the_results": {"notes": ["By Löwdin's projections, Mn's d orbitals hold 5.41 electrons, and dxy + dx²−y² − (dxz + dyz)/2 − dz² is +0.01, with z along the axis of Vzz. These counts move charge from anions to cations, so they compare only between sites with like neighbours, and to about 0.03 electron. A positive imbalance makes Vzz more positive, but uneven p orbitals, which aren't counted, often outweigh it.", "At Rh, S1 and S2, a coarser mesh of k-points may change the gradient by up to a quarter, or by 0.04 × 10²¹ V/m² where it is small.", "The remaining notes are on the crystal's structure and ground state.", "Another structure of this formula, one built by analogy with a form of Ni₂RhS₄, in space group Imma, lies 45 meV per atom below the crystal."]}, "run_times": {"this_property": ["r²SCAN single point with electric field gradients, 2 runs (14 atoms, spin-polarised): 44 s (432 k-points) and 65 s (864 k-points) on 16 vCPUs (AMD EPYC).", "r²SCAN single point (14 atoms, 432 k-points, spin-polarised): 54 s on 16 vCPUs (AMD EPYC).", "Together these used 43 vCPU-minutes."]}}